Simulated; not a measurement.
{"formula": "Nb2Te", "space_group": "C2/m", "property": "relaxed structure and formation energy", "method": {"name": "r²SCAN", "program": "dft", "known_error": "On compounds other than oxides and halides in our tests, it missed measured formation enthalpies by 0.06 eV per atom and volumes by 1.6% on average. Its competing phases and elements may have used any of our builds. Put on one zero, their energies agreed within 0.13 meV per atom in nine of ten, but about one magnetic run in fifty ended in another state."}, "notes": ["A learned potential took the relaxation's first steps, and DFT finished it. No distortion of lower symmetry was looked for, except any that an order of spins or orbitals brings, so the crystal may be unstable against one.", "The values with spin–orbit coupling rest on a further run, with no atom moved. All the others leave it out.", "The hull is built from a list of measured and predicted phases of these elements, in the same method. Most of those were relaxed by a learned potential and then loosely by DFT, which in a few left the potential's cell as it was.", "In our tests the cohesive energies of 22 transition metals missed by 0.4 eV per atom on average, and a compound carries its elements' errors in proportion.", "The states at the Fermi level are averaged over about 0.1 eV.", "A label such as Nb1 counts that element's sites, in the structure's order.", "The formation energy is relative to bcc Nb and trigonal Te."], "structure": {"cell": {"a": 14.726, "b": 3.559, "c": 9.594, "beta": 91.93}, "sites": [["Nb", "4i", 0.0863, 0, 0.4179], ["Nb", "4i", 0.2165, 0, 0.1355], ["Nb", "4i", 0.2576, 0, 0.6206], ["Nb", "4i", 0.4097, 0, 0.3603], ["Te", "4i", 0.1373, 0, 0.8635], ["Te", "4i", 0.4271, 0, 0.8097]], "relaxed_in": "r²SCAN", "before_relaxation": {"source": "a calculated one from the Alexandria database", "space_group": "C2/m", "cell": {"a": 14.703, "b": 3.556, "c": 9.624, "beta": 91.9}, "sites": [["Nb", "4i", 0.0868, 0, 0.4149], ["Nb", "4i", 0.2173, 0, 0.1342], ["Nb", "4i", 0.2574, 0, 0.6204], ["Nb", "4i", 0.4105, 0, 0.3622], ["Te", "4i", 0.1356, 0, 0.8639], ["Te", "4i", 0.4281, 0, 0.8136]]}}, "values": {"formation_energy_eV_per_atom": -0.327, "energy_above_hull_meV_per_atom": 19, "cohesive_energy_eV_per_atom": 5.37, "band_gap_eV": 0.0, "states_at_fermi_level_per_eV_per_atom": 0.51, "unenhanced_sommerfeld_coefficient_mJ_per_K2_per_mol_of_atoms": 1.19, "density_g_per_cm3": 8.28, "volume_Å3_per_atom": 20.94, "magnetic_order": "none", "formation_energy_with_spin_orbit_eV_per_atom": -0.323, "band_gap_with_spin_orbit_eV": 0.0, "states_at_fermi_level_with_spin_orbit_per_eV_per_atom": 0.49, "dimensions_of_bonding": 3, "is_polar": false, "nearest_neighbours_Å": {"Nb–Nb": 2.77, "Nb–Te": 2.79}, "neighbours": {"Nb1": "11 Nb at 2.77 to 3.56 Å and 2 Te at 2.82 Å", "Nb2": "5 Te (2 at 2.79, 1 at 2.82 and 2 at 2.83 Å) and 8 Nb (2 at 2.95 and 6 at 3.33 to 3.56 Å)", "Nb3": "12 Nb at 2.92 to 3.56 Å and 2 Te at 2.97 and 3.04 Å", "Nb4": "10 Nb at 2.77 to 3.56 Å and 3 Te (2 at 2.86 and 1 at 2.95 Å)", "Te1": "6 Nb at 2.79 to 2.97 Å", "Te2": "6 Nb at 2.82 to 3.04 Å"}, "lowest_mixture_of_other_formulas": [{"formula": "Nb5Te4", "space_group": "I4/m", "share_of_atoms": 0.75, "formation_energy_eV_per_atom": -0.461, "structure_is_from": "the Materials Project"}, {"formula": "Nb", "share_of_atoms": 0.25}], "energy_above_that_mixture_meV_per_atom": 19}, "notes_on_the_results": {"notes": ["Through its 2 to 5 Te, each Nb shares edges with 1 to 8 Nb, and corners with 6 to 13 Nb (Nb–Te–Nb 60 to 141°).", "Another structure of this formula, one built by analogy with a form of Ta₂Se, in space group P4/nmm, lies 13 meV per atom below the crystal. That structure has a formation energy of −0.340 eV per atom and 22.3 Å³ per atom, and is listed with 6 atoms in its primitive cell. On its own mesh of k-points, that structure's gap is zero in r²SCAN.", "The relaxed crystal is itself among the listed phases, one built by analogy.", "No lower state came from starting with parallel or opposed spins."]}, "run_times": {"relaxation_and_ground_state": ["The learned potential PET-MAD, first guess at the structure, which DFT may not use (12 atoms): 18 s on 4 vCPUs (AMD EPYC).", "r²SCAN single point, 3 runs (12 atoms): from 13 s (144 k-points, light settings) to 19 s (40 k-points, spin-polarised) on 4 vCPUs (AMD EPYC), summing to 45 s.", "r²SCAN single point, 9 runs: from 13 s (12 atoms, 144 k-points, spin-polarised, light settings) to 43 s (24 atoms, 80 k-points, spin-polarised, light settings) on 16 vCPUs (AMD EPYC), summing to 3.0 min.", "r²SCAN relaxation (12 atoms, 180 k-points, 8 steps): 25 s on 16 vCPUs (AMD EPYC).", "r²SCAN single point with band energies (12 atoms, 180 k-points, bands at 239 k-points): 19 s on 16 vCPUs (AMD EPYC).", "r²SCAN single point with density of states (12 atoms, 80 k-points, 640-point k-mesh for the density of states): 15 s on 16 vCPUs (AMD EPYC).", "r²SCAN+SOC single point with density of states (12 atoms, 80 k-points, 640-point k-mesh for the density of states): 62 s on 16 vCPUs (AMD EPYC).", "Together these used 84 vCPU-minutes."]}}